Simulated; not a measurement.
{"formula": "TaMoB3", "space_group": "Cmcm", "property": "electric field gradients and quadrupole couplings", "method": {"name": "r²SCAN", "program": "dft", "known_error": "In our tests on 74 crystals, 83 quadrupole couplings of various elements lay typically 10% from the measured ones, and within 25% four times in five, though small ones can be far off."}, "notes": ["The gradients are for atoms at rest. Vzz is the tensor's principal value of largest size. A coupling is the size of eQVzz/h, for the isotope's tabulated quadrupole moment Q (Stone, IAEA, INDC(NDS)-0833, 2021). A site's number counts its element's sites in the structure's order.", "Spin–orbit coupling is left out, which can move the gradients at and beside Ta. In our tests it moved some heavy elements' by next to nothing, and Bi's in Bi₂Se₃ by over half."], "caution": "Some of these results are doubtful; see the notes after them.", "structure": {"cell": {"a": 3.235, "b": 19.198, "c": 3.094}, "sites": [["Ta", "4c", 0, 0.0709, 0.25], ["Mo", "4c", 0, 0.7991, 0.25], ["B", "4c", 0, 0.3823, 0.25], ["B", "4c", 0, 0.4768, 0.25], ["B", "4c", 0, 0.6694, 0.25]], "relaxed_in": "r²SCAN", "starting_structure": "a calculated one, made by putting other elements into a structure from the Materials Project or the Crystallography Open Database and relaxing it with the learned potential PET-OMat"}, "values": {"sites": {"Ta": {"Vzz_1e21_V_per_m2": 8.58, "asymmetry": 0.01, "isotope": "181Ta", "quadrupole_coupling_size_MHz": 658, "highest_NQR_line_MHz": 141}, "Mo": {"Vzz_1e21_V_per_m2": 3.9, "asymmetry": 0.67, "isotope": "95Mo", "quadrupole_coupling_size_MHz": 2.08, "highest_NQR_line_MHz": 0.58}, "B1": {"Vzz_1e21_V_per_m2": -0.32, "asymmetry": 0.15, "Vzz_axis": "along a", "isotope": "11B", "quadrupole_coupling_size_MHz": 0.311, "highest_NQR_line_MHz": 0.156}, "B2": {"Vzz_1e21_V_per_m2": -0.1, "asymmetry": 0.28, "Vzz_axis": "along a", "isotope": "11B", "quadrupole_coupling_size_MHz": 0.102, "highest_NQR_line_MHz": 0.052}, "B3": {"Vzz_1e21_V_per_m2": -0.28, "asymmetry": 0.73, "Vzz_axis": "along a", "isotope": "11B", "quadrupole_coupling_size_MHz": 0.277, "highest_NQR_line_MHz": 0.15}}}, "ground_state": {"method": "r²SCAN", "program": "dft", "energy_above_hull_meV_per_atom": 16, "magnetic_order": "none"}, "notes_on_the_results": {"notes": ["By Löwdin's projections, B1's p orbital along the axis of Vzz holds 0.93 electrons, and the two across it 0.84 each on average; B2's p orbital along the axis of Vzz holds 0.94 electrons, and the two across it 0.85 each on average; B3's p orbital along the axis of Vzz holds 0.91 electrons, and the two across it 0.84 each on average. These counts move charge from anions to cations, so they compare only between sites with like neighbours, and to about 0.03 electron. In our tests an imbalance of under 0.2 electron followed the gradient poorly.", "At Ta and Mo, a coarser mesh of k-points may change the gradient by up to a quarter, or by 0.04 × 10²¹ V/m² where it is small."]}, "run_times": {"this_property": ["r²SCAN single point with electric field gradients, 2 runs (10 atoms): 13 s (1,920 k-points) and 15 s (3,888 k-points) on 16 vCPUs (AMD EPYC).", "r²SCAN single point (10 atoms, 900 k-points): 23 s on 4 vCPUs (AMD EPYC).", "Together these used 9.0 vCPU-minutes."]}}